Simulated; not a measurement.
{"material": "amorphous Hf₃₇Ta₃₀Si₂₇Nb₆ oxide", "family": "amorphous high-κ oxides", "design": {"base": "Hf", "second": "Si", "second_percent": 27, "third": "Nb", "third_percent": 6, "fourth": "Ta", "fourth_percent": 30, "nitrogen": 0}, "nominal_atomic_percent": {"Hf": 11.64, "Nb": 1.89, "O": 68.55, "Si": 8.49, "Ta": 9.43}, "method": "The learned potential PET-MAD-S 1.6 cooled 6 melts of about 101 atoms (starting temperature 4400 to 4500 K) at 96 to 99 K/ps, with its pressure corrected to DFT's, to 45% of their starting temperature, and then to 300 K in a few ps. r²SCAN+rVV10 then relaxed each glass's atoms and volume at 0 K. Springs kept the hot anions from pairing. So fast a quench leaves more disorder than a real glass has, and the composition may really crystallise or unmix. VASP then calculated the cells in r²SCAN+rVV10 at one k-point, without spin. A cell counts as relaxed if no force is over 0.15 eV/Å. A learned potential proposes how the ions follow a strain or a field, and directions in which it slides are pinned. That can leave one cell's modulus a fifth too high. The moduli are Voigt's averages, an upper bound. Neighbours are counted within 1.32 times the cation's usual distance to its three nearest anions, and their means are over the cations. The mean bond length averages each kind of bond's median. The formation energy is from the elements' crystals and molecules, whose runs had their own cutoff and k-meshes, with no correction. The electrons' responses are plain r²SCAN's. The spectrum is of independent electrons on a finer mesh, with the empty bands raised by HSE06's shift. Tauc's line is fitted where α is 30,000 to 200,000 per cm, and no gap is given where it ends well below the cells' lowest transitions. The index is at 633 nm, from ε∞ in a finite field, with that spectrum's dispersion.", "check_against_measurements": {"summary": "Against measurements on dense films and bulk glasses of oxides and oxynitrides, this method's mean error, and its root-mean-square error in a change, were: density 1% low and 5% (45 cases); Young's modulus 18% low and 21% (29 cases); index 1% high and 3% (34 cases); dielectric constant κ 3% low and 37% (76 cases); Tauc gap 13% low and 23% (31 cases, and 1 with no value). Over amorphous materials of all sorts, they were 1% high and 2% for 50 bond lengths, and 1% high and 13% for 53 coordination numbers. No formation energy or thermal conductivity was compared.", "properties": {"density": {"bar": "met", "least_change_taken_as_resolved": "12%"}, "Young's modulus": {"bar": "missed, with an error in a change of 21% (23% among films), against a bar of 11% and 64% for predicting no change", "least_change_taken_as_resolved": "26%"}, "refractive index": {"bar": "missed, with an error in a change of 4.1% among films, against a bar of 3.5% and 19% for predicting no change", "least_change_taken_as_resolved": "7%"}, "dielectric constant κ": {"bar": "missed, with an error in a change of 37% (45% among films), against a bar of 15% and 90% for predicting no change", "least_change_taken_as_resolved": "57%"}, "Tauc gap": {"bar": "missed, with an error in a change of 23%, against a bar of 9% and 39% for predicting no change", "least_change_taken_as_resolved": "26%"}, "mean bond length": {"bar": "missed, with an error in a change of 2.7% among films, against a bar of 2% and 22% for predicting no change", "least_change_taken_as_resolved": "4%"}, "mean coordination number": {"bar": "missed, with an error in a change of 13% (15% among films), against a bar of 10% and 69% for predicting no change", "least_change_taken_as_resolved": "17%"}}}, "density_g_per_cm3": {"mean": 6.571, "standard_error": 0.071, "cells": 6}, "youngs_modulus_gpa": {"mean": 95.317, "standard_error": 6.358, "cells": 5}, "refractive_index": {"mean": 1.944, "standard_error": 0.014, "cells": 4}, "static_dielectric_constant": {"mean": 13.642, "standard_error": 0.808, "cells": 4}, "tauc_gap_ev": {"mean": 4.743, "standard_error": 0.083, "cells": 4}, "mean_coordination": {"mean": 5.289, "standard_error": 0.044, "cells": 6}, "mean_bond_length_angstrom": {"mean": 1.943, "standard_error": 0.004, "cells": 6}, "formation_energy_ev_per_atom": {"mean": -3.213, "standard_error": 0.005, "cells": 6}, "reuss_lower_bound_on_youngs_modulus_gpa": 86.511, "neighbours": {"Hf": {"O": {"number": 5.887, "median_distance_angstrom": 2.086}}, "Nb": {"O": {"number": 5.455, "median_distance_angstrom": 1.952}}, "O": {"Hf": {"number": 1.01, "median_distance_angstrom": 2.086}, "Nb": {"number": 0.145, "median_distance_angstrom": 1.952}, "Si": {"number": 0.498, "median_distance_angstrom": 1.63}, "Ta": {"number": 0.775, "median_distance_angstrom": 1.956}}, "Si": {"O": {"number": 4.039, "median_distance_angstrom": 1.63}}, "Ta": {"O": {"number": 5.632, "median_distance_angstrom": 1.956}}}, "spectrum": {"note": "Near and below the gap it includes the defect states that so fast a quench leaves.", "photon_energy_ev": [3.7, 4.2, 4.7, 5.2, 5.7, 6.2, 6.7, 7.2, 7.7], "epsilon_2": [0.0, 0.0, 0.063, 0.263, 0.969, 1.958, 2.861, 3.618, 3.85]}, "notes_on_the_results": {"remarks": ["Cell 1 gave no elastic constants. They came out unstable, which this method's noise can cause.", "HSE06's highest filled and lowest empty levels at Γ, which may be a defect's, lie 4.51, 4.52, 4.91, 4.57 eV apart in the cells. It puts the six levels on each side of the gap 1.11 eV further apart, on average, than r²SCAN does.", "Tauc's line is fitted to the cells' mean r²SCAN spectrum of independent electrons, raised by that much, where α is 30,000 to 200,000 cm⁻¹. α first reaches 10,000 cm⁻¹ at 4.95 eV and 100,000 cm⁻¹ at 5.65 eV.", "The cells' own indices are 1.951, 1.954, 1.903, 1.967, and those cells' mean density is 6.601 g/cm³."]}, "run_times": ["melt and quench on the learned potential PET-MAD-S 1.6 (with VASP's single points, to correct its pressure), 6 runs (98 to 102 atoms): 6,180 to 7,715 s each on 4 vCPUs (AMD EPYC).", "r²SCAN+rVV10 relaxation in VASP, 6 runs (98 to 102 atoms): 259 to 1,085 s each on 16 vCPUs (AMD EPYC, Intel Xeon).", "r²SCAN response to a field in VASP, 4 runs (98 to 102 atoms): 964 to 2,222 s each on 16 vCPUs (Intel Xeon).", "r²SCAN+rVV10 force constants in VASP, 4 runs (98 to 102 atoms): 602 to 815 s each on 16 vCPUs (AMD EPYC, Intel Xeon).", "r²SCAN+rVV10 elastic constants in VASP, with no result: 1,502 s on 16 vCPUs (AMD EPYC).", "HSE06 levels in VASP, 4 runs (98 to 102 atoms): 124 to 519 s each on 16 vCPUs (AMD EPYC, Intel Xeon).", "r²SCAN optical spectrum in VASP, 4 runs (98 to 102 atoms): 519 to 1,007 s each on 16 vCPUs (AMD EPYC, Intel Xeon).", "r²SCAN+rVV10 elastic constants in VASP, 5 runs (98 to 102 atoms): 941 to 2,187 s each on 16 vCPUs (AMD EPYC, Intel Xeon)."]}